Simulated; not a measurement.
{"formula": "Sr3PbO", "space_group": "Pm-3m", "property": "surface energy and work function", "of": {"face": "(1 1 1)", "termination": "half a plane of O, with Sr3Pb at 1.48 Å beneath it as cut"}, "method": {"name": "r²SCAN+rVV10 on a slab", "program": "dft", "known_error": "In our r²SCAN tests, work functions were 0.2 eV too low on average and up to 0.7 (37 faces of 16 crystals), and five elements' mean surface energies within 21% of measurement; compounds' are untested."}, "notes": ["The surface stress is rough: in our test on one face of a metal, it went from 0.8 to 1.9 N/m with the mesh and the thickness.", "The cut leaves half of one plane on each side, and a face that ends in a whole plane can have very different values.", "The cut breaks 13.1 Sr–Pb (3.63 Å) and 6.6 Sr–O (2.57 Å) bonds per nm², for the two new faces together.", "The slab is bare and stoichiometric. A learned potential (PET-OMat) chose its cut and starting positions, from which r²SCAN+rVV10 relaxed it. A reconstruction may have been missed, and no other thickness was tried.", "The values leave out spin–orbit coupling."], "caution": "Some of these results are doubtful; see the notes after them.", "structure": {"cell": {"a": 5.14}, "sites": [["Sr", "3c", 0, 0.5, 0.5], ["Pb", "1a", 0, 0, 0], ["O", "1b", 0.5, 0.5, 0.5]], "relaxed_in": "r²SCAN+rVV10", "starting_structure": "a measured one from the Crystallography Open Database", "slab": {"atoms": 50, "thickness_A": 14.8, "surface_cell": {"a": 7.27, "b": 12.59, "gamma": 90.0}}}, "values": {"surface_energy_J_per_m2": 1.05, "work_function_eV": 3.19, "tensile_surface_stress_averaged_over_directions_N_per_m": -0.4, "outer_atoms_move_out_from_slab_middle_A": {"O": -0.43}}, "ground_state": {"method": "r²SCAN+rVV10", "program": "dft", "energy_above_hull_meV_per_atom": 0, "magnetic_order": "none"}, "notes_on_the_results": {"notes": ["Those differ slightly, which adds to the error of any difference between the runs, and can by itself fail a check.", "The slab has a gap of 0.12 eV, at whose middle the Fermi level is taken.", "Another cut of this face gives 1.15 J/m², as the mean of its two sides.", "The remaining notes are on the crystal's structure and ground state.", "The ground state's bands, in r²SCAN+rVV10, touch or overlap only slightly, and that functional can close a real gap."]}, "run_times": {"this_property": ["The learned potential PET-OMat, first guess at the structure, which DFT may not use (5 atoms): 7 s on 4 vCPUs (Intel Xeon).", "The learned potential PET-OMat, screening and relaxations of candidate slabs, 3 runs (at most 112 atoms): from 31 s (1 face) to 1.7 min (7 faces) on 16 vCPUs (AMD EPYC), summing to 2.9 min.", "r²SCAN+rVV10 relaxation in a fixed cell, 4 runs (cell with vacuum): from 23 s (25 atoms, 25 k-points, 5 steps) to 67 s (50 atoms, 15 k-points, 6 steps) on 16 vCPUs (AMD EPYC), summing to 3.0 min.", "r²SCAN+rVV10 relaxation in a fixed cell (20 atoms, 40 k-points, cell with vacuum, 4 steps): 88 s on 4 vCPUs (Intel Xeon 6975P-C).", "r²SCAN+rVV10 single point, 5 runs: from 13 s (10 atoms, 858 k-points) to 94 s (50 atoms, 40 k-points, cell with vacuum) on 16 vCPUs (AMD EPYC), summing to 3.0 min.", "r²SCAN+rVV10 single point, 4 runs: from 12 s (5 atoms, 1,573 k-points) to 3.1 min (20 atoms, 88 k-points, cell with vacuum) on 4 vCPUs, summing to 4.6 min.", "r²SCAN+rVV10 single point (30 atoms, 66 k-points, cell with vacuum): 2.6 min on 16 vCPUs (AMD EPYC).", "r²SCAN+rVV10 single point with band energies (50 atoms, 40 k-points, bands at 14 k-points, cell with vacuum): 1.9 min on 16 vCPUs (AMD EPYC).", "Together these used 4.0 vCPU-hours.", "These runs were for 5 cuts of its faces together."]}}